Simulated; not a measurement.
{"formula": "CaTi2O5", "space_group": "Pbam", "property": "point defect", "of": {"defect": "Ca vacancy"}, "method": {"name": "HSE06 supercell at one k-point, with the atoms held where r²SCAN left them after a search in PBEsol, and corrected for its size", "program": "VASP 6.6.1, with our DFT code for the band gap and the permittivities, and pydefect 0.10.1 for the correction"}, "notes": ["Charges from +4 to −2 were calculated, in a supercell of 64 atoms whose images lie 9.6 Å apart. There, at one mean-value k-point, away from Γ, VASP relaxed 54 defect structures with PBEsol, and then, with r²SCAN, the best at each charge that the defect held. A relaxation stops, often at its first step in the second functional, once it is predicted to gain under 4 meV more in the first or 8 meV in the second, and that gain is counted. One that runs out of steps may have up to 50 meV left. The size correction (after Kumagai and Oba) uses a static permittivity of 15 to 44 by axis.", "At a charge of 0 or above, the vacancy's holes can bond the anions around it in many ways. So further starting structures brought those anions together, or moved one towards the empty site. The most promising new structures, if any, were also relaxed in r²SCAN, and count where it finds them clearly lower. A still lower one isn't ruled out.", "Each charge's spin was chosen at a k-point that splits degenerate levels, and in PBEsol unless another came close there, so a higher one may be the true one. Only the nearest neighbours are listed, so longer bonds may be left out.", "In such a compound of Ti, HSE06's gap may be too wide as well as too narrow, and the levels' depths err with it.", "The remaining notes are on the crystal's structure and ground state.", "In a wide-gap oxide of Ti, V, Nb, Ta, Mo or W, the gap in r²SCAN is typically 0 to 15% below the measured edge of absorption, by our tests."], "caution": "Some of these results are doubtful; see the notes after them.", "values": {"host_band_gap_eV": 4.29, "stable_charges": null, "transition_levels": [{"charges": "+4/+2", "above_valence_band_eV": null, "below_conduction_band_eV": null}, {"charges": "+2/0", "above_valence_band_eV": 1.48, "below_conduction_band_eV": 2.81}, {"charges": "0/-2", "above_valence_band_eV": 1.59, "below_conduction_band_eV": 2.7}]}, "structure": {"cell": {"a": 7.559, "b": 8.531, "c": 5.854}, "sites": [["Ca", "4g", 0.1362, 0.3353, 0], ["Ti", "4e", 0, 0, 0.2407], ["Ti", "4h", 0.1152, 0.6424, 0.5], ["O", "4f", 0, 0.5, 0.2871], ["O", "4g", 0.1566, 0.0564, 0], ["O", "4h", 0.1585, 0.0742, 0.5], ["O", "8i", 0.1046, 0.7946, 0.2606]], "relaxed_in": "r²SCAN", "starting_structure": "a guess, made by putting other elements into another crystal's structure, and relaxing or resizing it with learned potentials"}, "ground_state": {"method": "r²SCAN", "program": "our DFT code", "energy_above_hull_meV_per_atom": 0, "magnetic_order": "none"}, "notes_on_the_results": {"notes": ["VASP then ran HSE06 on six of the defect's structures and on the perfect cell, with the atoms held. Those are the states that were stable in r²SCAN or might become so. The valence-band top is the perfect cell's highest level, moved by r²SCAN's step from its k-point to the true top, and the gap of 4.3 eV is HSE06's by our DFT code.", "A hybrid can put a charge's structures and spins in another order than r²SCAN does, and tends to favour bonds between anions. So any other one that r²SCAN had relaxed was to be repeated too, if by r²SCAN's differences of energy it would come within 0.2 eV of being stable in HSE06, within 0.5 eV at a charge that HSE06 hadn't yet run, or within 0.8 eV where it has more such bonds than r²SCAN's choice. That added one run, at a charge of +3, but that changes none of the stable states. One further state at a charge of +3 was left out, since r²SCAN holds its carriers only loosely. It may be stable all the same.", "As the Fermi level rises through the gap, the defect's charge seems to go from +4 to +2, then 0, then −2. (+4/+2) isn't settled: at a charge of +3, its electron might trap itself in so polar a crystal, and no distortion that would trap it was calculated. Whatever that state's energy, the charges +4 and +2 cross 0.95 eV above the valence-band top and 3.34 eV below the conduction-band bottom. The charge of +2 may not be stable at all, since the state at a charge of +3 may lie lower. (+2/0) lies 1.48 eV above the valence-band top and 2.81 eV below the conduction-band bottom. It takes more than one electron at once (negative U), and there the charge +1 lies 0.15 eV higher. (0/−2) lies 1.59 eV above the valence-band top and 2.70 eV below the conduction-band bottom. It takes more than one electron at once (negative U), and there the charge −1 lies 0.51 eV higher.", "At a charge of −2, its 8 nearest O (at first 2.38 to 2.62 Å away) move by up to 0.2 Å outwards. At a charge of 0, one O atom nearby moves 1.2 Å, and then has 1 O at 1.50 Å. At a charge of +2, with two unpaired electrons and 94% of the atoms' spin on two O, one O atom nearby moves 2.0 Å, into the empty site, and then has 1 O at 1.23 Å. At a charge of +4, one O atom nearby moves 2.0 Å towards the site, and then has 2 O at 1.47 Å, while one other O atom moves 1.1 Å, and 5 atoms have between them formed 3 O–O bonds of 1.47 to 1.49 Å.", "At a charge of +2, HSE06 leaves a force of 1.5 eV/Å, net of any in the perfect cell, on an atom, so that state might gain up to some tenths of an eV by relaxing.", "Where this defect's charge is +4, +2 or +1, an atom has left its site, or a carrier lies some way off, so the defect has no clear centre. The size correction's point charge is then put at whichever of several places, among the defect's parts, makes the correction largest. One point charge describes so extended a defect only roughly, so those energies and their levels are less sure.", "The study in r²SCAN has these doubts, which the hybrid hasn't tested. With the Fermi level at the valence-band top, Ti on Ca's site and a distant vacancy of Ti together may cost less, so there this vacancy may turn into such a pair."], "on_the_method": {"known_error": "This sort of defect wasn't checked systematically, but donors' levels deeper than 0.1 eV were 0.3 eV from measured ones on average, and anion vacancies' 0.5 eV."}}, "run_times": {"this_property": ["Our DFT code, r²SCAN single point (32 atoms, 24 k-points): 18 s on 4 vCPUs (AMD EPYC).", "Our DFT code, HSE06 single point with band energies (32 atoms, 16 k-points, bands at 4 k-points): 3.1 min on 16 vCPUs (AMD EPYC).", "Our DFT code, r²SCAN single point with band energies (32 atoms, 54 k-points, bands at 4 k-points): 24 s on 4 vCPUs (AMD EPYC).", "Our DFT code, r²SCAN DFPT Γ-point phonons, permittivity and Born charges with their ground state (32 atoms, 24 k-points, further k-points of its own for the field's response): 92 s on 16 vCPUs (AMD EPYC).", "pydefect, finite-size charge corrections, 60 runs: 2 to 4 s each on 4 vCPUs, summing to 2.3 min.", "Its runs, timed or not, include those on the perfect crystal, and the semilocal search for the defect's structures."]}}